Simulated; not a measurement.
{"material": "amorphous P₀.₆Zr₀.₄O₂.₃ on monolayer WS₂", "family": "amorphous insulators on monolayer channels", "design": {"channel": "WS2", "host": "P", "guest": "Zr", "share": 0.4, "nitrogen": 0}, "what": "one cell of amorphous P₀.₆Zr₀.₄O₂.₃", "formula": "Zr12O69P18", "method": "Quenched from the melt with the learned potential PET-MAD, which also gave the vibrations, and relaxed with its cell in r²SCAN (our DFT code). The gap with vibrations is from one snapshot, so its difference from the gap at rest is noisy. A gap is at Γ. It passes over one filled level for every 20 anions, and up to as many empty ones that are spread over fewer than ten atoms. The optical permittivity is from r²SCAN in VASP.", "check_against_measurements": {"summary": "This method failed its check, against 20 barriers for holes by photoemission on MoS₂ and WS₂ of one or more layers. A change of insulator was 1.31 eV off (root mean square), where 0.5 was allowed and predicting no change gives 1.28. The values were 1.0 eV off, and the worst, one each of TiO₂ and ZnO, 2.5 eV. Three changes of channel on silica were 0.95 eV off, against 0.57. Six conduction edges by internal photoemission were from 0.4 eV too low to 1.4 eV too high. These figures are from before hydrogen was tethered to the anions in the melt. The channel's gap, which the barrier for electrons subtracts, is unchecked, as are the density, the permittivity and the bonds.", "properties": {}}, "caveats": ["By our own rule, a cell is partly crystallised if its cations' strongest Bragg peak is over half a perfect crystal's. Glassy ones have 0.15 to 0.4 of it, and some lie between.", "The hybrid's gaps of these glasses can miss those of real films by about 2 eV either way. Silica's is 9.9 eV against a measured 8.9 (Afanas'ev and Stesmans, 2000)."], "quench_ps": 14.1, "partly_crystallised": false, "density_g_cm3": 3.049, "optical_permittivity_zz": 2.742, "gap_ev": {"r2scan": 4.627, "hse06": 5.842, "dielectric_dependent_pbe0": 7.832, "dielectric_dependent_pbe0_with_vibrations": 7.64}, "cations": {"P": {"anions_around": 4.0, "median_bond_angstrom": 1.533}, "Zr": {"anions_around": 6.083, "median_bond_angstrom": 2.121}}, "largest_force_left_ev_angstrom": 0.059, "structure_from_learned_potential": {"lattice_angstrom": [[11.544, 0.0, 0.0], [0.0, 11.544, 0.0], [0.0, 0.0, 11.544]], "sites_fractional": [["P", 0.4668, 0.2329, 0.9921], ["O", 0.3705, 0.0878, 0.674], ["O", 0.3327, 0.0175, 0.1891], ["O", 0.0677, 0.158, 0.3707], ["P", 0.2173, 0.6121, 0.7399], ["Zr", 0.5046, 0.0764, 0.2212], ["Zr", 0.5009, 0.1065, 0.562], ["P", 0.1499, 0.5154, 0.9718], ["O", 0.5976, 0.2906, 0.046], ["O", 0.7068, 0.6896, 0.1914], ["O", 0.1265, 0.7192, 0.3971], ["Zr", 0.9309, 0.1933, 0.2604], ["O", 0.5338, 0.9104, 0.2262], ["O", 0.2438, 0.2332, 0.2733], ["O", 0.6896, 0.78, 0.6516], ["Zr", 0.0202, 0.8442, 0.1234], ["Zr", 0.5947, 0.7781, 0.3009], ["O", 0.095, 0.3905, 0.9697], ["P", 0.5912, 0.8483, 0.6008], ["O", 0.7401, 0.8855, 0.3227], ["O", 0.7864, 0.6523, 0.4944], ["O", 0.4742, 0.2475, 0.8667], ["O", 0.2943, 0.6208, 0.3003], ["O", 0.7647, 0.1717, 0.9633], ["O", 0.9177, 0.7088, 0.2374], ["P", 0.2659, 0.1362, 0.7403], ["O", 0.4747, 0.8191, 0.6715], ["O", 0.9919, 0.7205, 0.6038], ["Zr", 0.706, 0.5929, 0.645], ["P", 0.0359, 0.4314, 0.3524], ["P", 0.0197, 0.7767, 0.7172], ["O", 0.5891, 0.4796, 0.5693], ["O", 0.0496, 0.903, 0.7086], ["O", 0.2461, 0.2193, 0.4932], ["P", 0.2473, 0.9643, 0.2685], ["P", 0.7047, 0.2116, 0.0747], ["O", 0.9356, 0.3426, 0.3385], ["P", 0.1981, 0.1717, 0.3811], ["O", 0.5005, 0.6283, 0.3728], ["O", 0.2253, 0.5401, 0.8549], ["P", 0.4559, 0.7148, 0.764], ["O", 0.4326, 0.4718, 0.2305], ["O", 0.0634, 0.6112, 0.9847], ["O", 0.4648, 0.689, 0.1756], ["O", 0.3587, 0.2926, 0.0501], ["O", 0.5387, 0.2731, 0.5846], ["Zr", 0.8848, 0.6214, 0.9087], ["O", 0.8381, 0.4569, 0.644], ["O", 0.0416, 0.2272, 0.1204], ["O", 0.8648, 0.7626, 0.0445], ["O", 0.2432, 0.039, 0.3833], ["O", 0.9358, 0.884, 0.4032], ["Zr", 0.2009, 0.3311, 0.1252], ["O", 0.1528, 0.7332, 0.1784], ["O", 0.6078, 0.9796, 0.6175], ["Zr", 0.9282, 0.2569, 0.971], ["P", 0.5226, 0.3776, 0.2938], ["O", 0.8416, 0.5592, 0.0801], ["O", 0.8374, 0.0796, 0.3617], ["O", 0.643, 0.4155, 0.2905], ["O", 0.2408, 0.5011, 0.0656], ["O", 0.4281, 0.7567, 0.8796], ["O", 0.1052, 0.434, 0.239], ["O", 0.2874, 0.8397, 0.3124], ["O", 0.1757, 0.5389, 0.6422], ["O", 0.9775, 0.5429, 0.3839], ["Zr", 0.932, 0.7034, 0.4347], ["O", 0.0762, 0.9003, 0.9788], ["P", 0.2069, 0.7251, 0.2974], ["P", 0.4291, 0.6039, 0.2658], ["O", 0.6734, 0.1191, 0.1631], ["P", 0.8524, 0.9515, 0.3252], ["O", 0.4868, 0.2612, 0.2488], ["P", 0.4929, 0.394, 0.5506], ["O", 0.14, 0.7194, 0.7639], ["O", 0.4754, 0.113, 0.0466], ["O", 0.8137, 0.276, 0.1306], ["Zr", 0.0981, 0.0091, 0.8442], ["O", 0.3364, 0.6585, 0.7061], ["O", 0.4618, 0.385, 0.418], ["Zr", 0.1981, 0.3632, 0.6025], ["O", 0.1191, 0.3968, 0.4484], ["O", 0.9849, 0.5315, 0.7879], ["O", 0.1276, 0.9569, 0.2194], ["O", 0.5445, 0.6246, 0.7351], ["O", 0.9318, 0.7625, 0.8126], ["O", 0.5651, 0.8238, 0.4745], ["O", 0.8828, 0.354, 0.8339], ["P", 0.9332, 0.4233, 0.7285], ["O", 0.9073, 0.9666, 0.2007], ["O", 0.9912, 0.1272, 0.892], ["P", 0.8271, 0.6742, 0.144], ["O", 0.153, 0.0916, 0.6872], ["O", 0.2589, 0.0859, 0.8651], ["O", 0.4861, 0.0826, 0.402], ["O", 0.0318, 0.3532, 0.6733], ["O", 0.375, 0.4205, 0.6017], ["O", 0.2632, 0.2686, 0.7363], ["O", 0.7562, 0.594, 0.8118]]}, "structure_after_r2scan": {"lattice_angstrom": [[11.196, 0.177, -0.22], [0.177, 11.764, 0.091], [-0.22, 0.091, 11.406]], "sites_fractional": [["P", 0.4514, 0.2196, 0.992], ["O", 0.3508, 0.066, 0.6561], ["O", 0.3653, 0.9914, 0.2227], ["O", 0.054, 0.1667, 0.3536], ["P", 0.2124, 0.6216, 0.747], ["Zr", 0.5267, 0.0768, 0.2393], ["Zr", 0.5022, 0.0974, 0.5791], ["P", 0.1402, 0.5241, 0.978], ["O", 0.5756, 0.2954, 0.036], ["O", 0.7135, 0.702, 0.1948], ["O", 0.1239, 0.6933, 0.4043], ["Zr", 0.9006, 0.2102, 0.2506], ["O", 0.5974, 0.926, 0.2594], ["O", 0.2413, 0.2246, 0.2642], ["O", 0.6989, 0.7732, 0.655], ["Zr", 0.0329, 0.8341, 0.1093], ["Zr", 0.6262, 0.7752, 0.335], ["O", 0.0787, 0.4055, 0.9681], ["P", 0.5956, 0.8519, 0.6208], ["O", 0.7979, 0.8561, 0.3545], ["O", 0.7567, 0.6733, 0.4565], ["O", 0.4573, 0.2133, 0.8646], ["O", 0.313, 0.6209, 0.3321], ["O", 0.7543, 0.1834, 0.9585], ["O", 0.9347, 0.7073, 0.2158], ["P", 0.2489, 0.1229, 0.7234], ["O", 0.4844, 0.8245, 0.7005], ["O", 0.9645, 0.724, 0.5913], ["Zr", 0.6995, 0.592, 0.613], ["P", 0.0138, 0.4384, 0.3504], ["P", 0.9957, 0.78, 0.7055], ["O", 0.6101, 0.4453, 0.5788], ["O", 0.0221, 0.904, 0.6932], ["O", 0.2346, 0.2241, 0.4848], ["P", 0.2545, 0.956, 0.2779], ["P", 0.6985, 0.2359, 0.0665], ["O", 0.9153, 0.3478, 0.3411], ["P", 0.1879, 0.1712, 0.373], ["O", 0.5295, 0.6188, 0.4116], ["O", 0.2198, 0.5511, 0.8654], ["P", 0.4718, 0.6996, 0.7607], ["O", 0.4593, 0.4838, 0.2509], ["O", 0.0545, 0.6237, 0.9898], ["O", 0.4794, 0.7043, 0.2212], ["O", 0.3378, 0.2807, 0.0396], ["O", 0.535, 0.257, 0.6122], ["Zr", 0.865, 0.6259, 0.8954], ["O", 0.8518, 0.4761, 0.6153], ["O", 0.022, 0.2372, 0.1168], ["O", 0.854, 0.7675, 0.028], ["O", 0.2318, 0.0394, 0.3833], ["O", 0.0003, 0.8876, 0.3787], ["Zr", 0.1854, 0.331, 0.1259], ["O", 0.171, 0.7282, 0.1884], ["O", 0.6195, 0.9773, 0.6474], ["Zr", 0.9177, 0.2701, 0.9553], ["P", 0.5329, 0.3691, 0.3079], ["O", 0.8275, 0.5687, 0.0675], ["O", 0.851, 0.0656, 0.3473], ["O", 0.6616, 0.3862, 0.3196], ["O", 0.2331, 0.4981, 0.0757], ["O", 0.5015, 0.6957, 0.8855], ["O", 0.0856, 0.4328, 0.2385], ["O", 0.277, 0.8362, 0.345], ["O", 0.1893, 0.5452, 0.6471], ["O", 0.9465, 0.5481, 0.3718], ["Zr", 0.9254, 0.716, 0.4125], ["O", 0.0717, 0.8922, 0.9579], ["P", 0.213, 0.7181, 0.3155], ["P", 0.4518, 0.6076, 0.3022], ["O", 0.6994, 0.1547, 0.1746], ["P", 0.8903, 0.9448, 0.3159], ["O", 0.4866, 0.2676, 0.2457], ["P", 0.5006, 0.377, 0.5643], ["O", 0.1203, 0.7217, 0.7568], ["O", 0.478, 0.1108, 0.0645], ["O", 0.8007, 0.3179, 0.1046], ["Zr", 0.076, 0.0095, 0.8295], ["O", 0.3271, 0.6883, 0.7373], ["O", 0.4658, 0.3657, 0.4297], ["Zr", 0.202, 0.369, 0.5979], ["O", 0.1034, 0.4128, 0.452], ["O", 0.9808, 0.5386, 0.7865], ["O", 0.1481, 0.9526, 0.1942], ["O", 0.5242, 0.6198, 0.673], ["O", 0.908, 0.7655, 0.8007], ["O", 0.5547, 0.8436, 0.4922], ["O", 0.8704, 0.3638, 0.8103], ["P", 0.9344, 0.436, 0.7172], ["O", 0.9089, 0.9476, 0.1818], ["O", 0.9821, 0.1368, 0.8859], ["P", 0.8262, 0.6828, 0.1305], ["O", 0.1275, 0.091, 0.6706], ["O", 0.2458, 0.07, 0.8492], ["O", 0.5002, 0.0948, 0.4142], ["O", 0.0415, 0.3644, 0.6782], ["O", 0.3827, 0.4187, 0.611], ["O", 0.2592, 0.2521, 0.7218], ["O", 0.742, 0.5863, 0.7871]]}, "run_times": ["r²SCAN and HSE06 on the channel in our DFT code, 2 runs (3 to 12 atoms): 22 to 28 s each on 16 vCPUs (AMD EPYC, Intel Xeon).", "melt, quench and vibrations of the glass with PET-MAD, 6 runs (99 atoms): 1,820 to 2,513 s each on 4 vCPUs (AMD EPYC).", "r²SCAN relaxation of the glass in our DFT code, 6 runs (99 atoms): 142 to 941 s each on 16 vCPUs (AMD EPYC, Intel Xeon).", "levels of the glass in our DFT code, once with HSE06 and twice with dielectric-dependent PBE0, 6 runs (99 atoms): 174 to 318 s each on 16 vCPUs (AMD EPYC).", "melt and quench of the film with PET-MAD, 16 runs (134 atoms): 1,453 to 2,413 s each on 4 vCPUs (AMD EPYC, Intel Xeon).", "relaxation of the sheet on the film with PET-MAD and D3, 16 runs (170 atoms): 520 to 1,025 s each on 4 vCPUs (AMD EPYC).", "r²SCAN+rVV10 relaxation of the stack in our DFT code, 16 runs (170 atoms): 60 to 242 s each on 16 vCPUs (AMD EPYC, Intel Xeon)."]}